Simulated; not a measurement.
{"material": "amorphous Hf₃₈Si₃₂Y₃₀ oxynitride with 24% N", "family": "amorphous high-κ oxides", "design": {"base": "Y", "second": "Hf", "second_percent": 38, "third": "Si", "third_percent": 32, "fourth": null, "fourth_percent": 0, "nitrogen": 24}, "nominal_atomic_percent": {"Hf": 14.33, "N": 14.95, "O": 47.34, "Si": 12.07, "Y": 11.31}, "method": "One cell of this glass, which learned potentials quenched from the melt and DFT then relaxed. One cell's values scatter about the glass's. Springs kept the hot anions from pairing. So fast a quench leaves more disorder than a real glass has, and the composition may really crystallise or unmix. VASP then calculated the cells in r²SCAN+rVV10 at one k-point, without spin. A cell counts as relaxed if no force is over 0.15 eV/Å. A learned potential proposes how the ions follow a strain or a field, and directions in which it slides are pinned. That can leave one cell's modulus a fifth too high. The moduli are Voigt's averages, an upper bound. Neighbours are counted within 1.32 times the cation's usual distance to its three nearest anions, and their means are over the cations. The mean bond length averages each kind of bond's median. The formation energy is from the elements' crystals and molecules, whose runs had their own cutoff and k-meshes, with no correction. The electrons' responses are plain r²SCAN's. The spectrum is of independent electrons on a finer mesh, with the empty bands raised by HSE06's shift. Tauc's line is fitted where α is 30,000 to 200,000 per cm, and no gap is given where it ends well below the cells' lowest transitions. The index is at 633 nm, from ε∞ in a finite field, with that spectrum's dispersion.", "check_against_measurements": {"summary": "Against measurements on dense films and bulk glasses of oxides and oxynitrides, this method's mean error, and its root-mean-square error in a change, were: density 1% low and 5% (45 cases); Young's modulus 18% low and 21% (29 cases); index 1% high and 3% (34 cases); dielectric constant κ 3% low and 37% (76 cases); Tauc gap 13% low and 23% (31 cases, and 1 with no value). Over amorphous materials of all sorts, they were 1% high and 2% for 50 bond lengths, and 1% high and 13% for 53 coordination numbers. No formation energy or thermal conductivity was compared.", "properties": {"density": {"bar": "met", "least_change_taken_as_resolved": "12%"}, "Young's modulus": {"bar": "missed, with an error in a change of 21% (23% among films), against a bar of 11% and 64% for predicting no change", "least_change_taken_as_resolved": "26%"}, "refractive index": {"bar": "missed, with an error in a change of 4.1% among films, against a bar of 3.5% and 19% for predicting no change", "least_change_taken_as_resolved": "7%"}, "dielectric constant κ": {"bar": "missed, with an error in a change of 37% (45% among films), against a bar of 15% and 90% for predicting no change", "least_change_taken_as_resolved": "57%"}, "Tauc gap": {"bar": "missed, with an error in a change of 23%, against a bar of 9% and 39% for predicting no change", "least_change_taken_as_resolved": "26%"}, "mean bond length": {"bar": "missed, with an error in a change of 2.7% among films, against a bar of 2% and 22% for predicting no change", "least_change_taken_as_resolved": "4%"}, "mean coordination number": {"bar": "missed, with an error in a change of 13% (15% among films), against a bar of 10% and 69% for predicting no change", "least_change_taken_as_resolved": "17%"}}}, "atoms_in_the_cell": {"Hf": 14, "N": 14, "O": 47, "Si": 11, "Y": 12}, "density_g_per_cm3": 6.279, "youngs_modulus_gpa": 136.969, "mean_coordination": 5.514, "mean_bond_length_angstrom": 2.103, "formation_energy_ev_per_atom": -3.082, "static_dielectric_constant": 14.473, "refractive_index": 2.032, "tauc_gap_ev": 4.39, "bulk_modulus_gpa": 118.182, "shear_modulus_gpa": 52.405, "electronic_dielectric_constant": 3.99, "hse06_gap_between_levels_at_gamma_ev": 3.753, "failures": [], "structure_from_the_learned_potential": {"cubic_cell_side_angstrom": 10.869, "positions_angstrom": {"Hf": [[5.018, 9.351, 5.693], [6.02, 4.895, 9.544], [0.441, 1.542, 4.467], [7.498, 9.337, 7.964], [5.678, 8.736, 2.666], [1.536, 1.517, 1.514], [7.299, 0.955, 10.149], [2.182, 0.565, 7.107], [4.14, 2.245, 9.913], [9.102, 2.5, 2.389], [8.308, 7.096, 4.503], [2.772, 9.631, 3.273], [2.942, 6.609, 4.604], [10.751, 8.245, 3.19]], "N": [[3.676, 2.589, 3.03], [0.212, 0.329, 0.494], [0.393, 2.668, 2.597], [8.318, 5.248, 5.468], [4.025, 9.912, 1.812], [10.622, 3.655, 9.941], [6.035, 5.215, 7.381], [5.598, 4.582, 2.658], [4.182, 8.288, 4.117], [4.572, 6.538, 9.262], [2.828, 5.524, 2.806], [2.292, 2.144, 5.546], [2.268, 2.361, 10.656], [9.957, 6.521, 3.402]], "O": [[1.506, 8.206, 4.444], [7.144, 7.045, 2.542], [1.023, 5.165, 0.954], [6.763, 8.597, 4.476], [9.592, 9.035, 1.625], [8.804, 1.863, 9.052], [4.841, 7.011, 1.532], [4.135, 4.749, 4.869], [9.698, 3.952, 7.436], [2.133, 4.155, 8.671], [7.753, 2.715, 6.219], [1.261, 8.866, 1.717], [3.545, 9.914, 6.933], [6.221, 9.296, 0.567], [0.936, 1.759, 8.361], [6.559, 10.578, 6.214], [10.013, 6.33, 10.514], [3.805, 1.778, 7.989], [6.445, 10.705, 3.019], [5.641, 8.114, 7.221], [10.67, 8.788, 10.235], [5.103, 2.242, 5.281], [10.205, 3.264, 4.956], [9.427, 4.346, 1.467], [9.52, 8.995, 4.515], [8.377, 10.14, 9.922], [3.885, 9.906, 9.944], [7.794, 1.76, 1.061], [1.53, 0.33, 3.204], [1.762, 7.133, 9.878], [5.264, 0.923, 0.268], [4.478, 4.1, 10.635], [9.542, 0.901, 3.65], [6.295, 10.862, 8.678], [1.232, 9.818, 8.125], [0.647, 0.035, 5.833], [8.443, 7.875, 6.453], [7.718, 7.653, 9.042], [1.467, 5.404, 5.302], [6.841, 5.817, 0.347], [10.609, 7.193, 8.092], [3.601, 6.651, 6.685], [8.115, 4.506, 9.316], [7.537, 2.813, 3.531], [3.853, 0.121, 4.53], [6.157, 2.664, 9.266], [9.207, 10.208, 7.383]], "Si": [[3.97, 4.324, 3.191], [6.076, 5.957, 1.789], [1.288, 3.009, 9.429], [10.457, 4.836, 0.321], [9.255, 3.428, 8.952], [5.013, 6.552, 7.612], [0.186, 7.298, 9.633], [3.661, 1.79, 4.574], [0.062, 9.593, 0.818], [4.792, 10.126, 0.354], [9.005, 3.741, 5.925]], "Y": [[2.658, 4.177, 6.599], [3.149, 8.448, 8.637], [5.901, 1.884, 2.407], [7.968, 10.582, 4.529], [10.673, 8.893, 6.515], [3.117, 5.873, 0.34], [6.33, 4.181, 5.035], [8.521, 6.105, 7.672], [8.049, 7.99, 0.239], [10.417, 0.107, 9.151], [6.026, 1.653, 7.22], [0.572, 4.826, 3.244]]}}, "structure_relaxed_by_dft": {"cubic_cell_side_angstrom": 10.845, "positions_angstrom": {"Hf": [[5.009, 9.347, 5.674], [6.024, 4.868, 9.533], [0.448, 1.536, 4.46], [7.483, 9.308, 7.942], [5.662, 8.698, 2.657], [1.562, 1.516, 1.517], [7.29, 0.94, 10.125], [2.186, 0.581, 7.098], [4.153, 2.208, 9.897], [9.091, 2.488, 2.376], [8.277, 7.083, 4.494], [2.754, 9.598, 3.268], [2.935, 6.592, 4.615], [10.712, 8.243, 3.179]], "N": [[3.643, 2.57, 3.009], [0.204, 0.361, 0.486], [0.405, 2.666, 2.587], [8.311, 5.233, 5.441], [4.008, 9.89, 1.804], [10.589, 3.633, 9.932], [6.045, 5.208, 7.355], [5.574, 4.556, 2.668], [4.167, 8.269, 4.11], [4.565, 6.516, 9.252], [2.806, 5.516, 2.817], [2.293, 2.15, 5.536], [2.286, 2.356, 10.629], [9.92, 6.518, 3.385]], "O": [[1.485, 8.186, 4.442], [7.117, 7.007, 2.561], [1.024, 5.15, 0.943], [6.729, 8.578, 4.475], [9.553, 9.037, 1.617], [8.775, 1.847, 9.005], [4.826, 6.981, 1.53], [4.104, 4.715, 4.869], [9.691, 3.93, 7.408], [2.125, 4.2, 8.705], [7.751, 2.693, 6.19], [1.253, 8.871, 1.712], [3.548, 9.912, 6.931], [6.193, 9.264, 0.551], [0.938, 1.78, 8.338], [6.556, 10.552, 6.212], [9.988, 6.324, 10.483], [3.798, 1.802, 7.959], [6.438, 10.667, 3.008], [5.598, 8.105, 7.221], [10.637, 8.786, 10.209], [5.111, 2.221, 5.24], [10.192, 3.255, 4.925], [9.397, 4.338, 1.47], [9.478, 8.981, 4.499], [8.354, 10.096, 9.877], [3.862, 9.956, 9.908], [7.79, 1.732, 1.057], [1.535, 0.336, 3.206], [1.766, 7.144, 9.856], [5.277, 0.917, 0.286], [4.499, 4.065, 10.627], [9.53, 0.895, 3.64], [6.267, 10.833, 8.658], [1.234, 9.806, 8.106], [0.656, 0.028, 5.818], [8.405, 7.862, 6.444], [7.685, 7.615, 9.021], [1.435, 5.414, 5.316], [6.829, 5.791, 0.355], [10.595, 7.185, 8.058], [3.59, 6.606, 6.677], [8.103, 4.488, 9.292], [7.522, 2.791, 3.522], [3.847, 0.113, 4.519], [6.153, 2.643, 9.242], [9.191, 10.188, 7.35]], "Si": [[3.94, 4.307, 3.184], [6.057, 5.924, 1.796], [1.291, 3.015, 9.429], [10.426, 4.83, 0.32], [9.242, 3.408, 8.924], [5.007, 6.526, 7.606], [0.189, 7.299, 9.605], [3.648, 1.785, 4.558], [0.052, 9.6, 0.813], [4.778, 10.109, 0.355], [8.995, 3.729, 5.897]], "Y": [[2.629, 4.195, 6.622], [3.162, 8.447, 8.623], [5.888, 1.874, 2.41], [7.954, 10.584, 4.526], [10.668, 8.87, 6.483], [3.107, 5.827, 0.293], [6.31, 4.174, 5.028], [8.505, 6.085, 7.648], [8.035, 7.958, 0.235], [10.391, 0.113, 9.109], [6.02, 1.647, 7.198], [0.568, 4.821, 3.251]]}}, "run_times": ["melt and quench on the learned potential PET-MAD-S 1.6 (with VASP's single points, to correct its pressure), 6 runs (98 to 101 atoms): 4,198 to 5,145 s each on 4 vCPUs (Intel Xeon).", "r²SCAN+rVV10 relaxation in VASP, 6 runs (98 to 101 atoms): 398 to 972 s each on 16 vCPUs (AMD EPYC, Intel Xeon).", "r²SCAN response to a field in VASP, 4 runs (98 to 101 atoms): 1,410 to 1,757 s each on 16 vCPUs (AMD EPYC).", "r²SCAN+rVV10 force constants in VASP, 4 runs (98 to 101 atoms): 646 to 1,360 s each on 16 vCPUs (AMD EPYC).", "r²SCAN+rVV10 elastic constants in VASP, 6 runs (98 to 101 atoms): 787 to 1,191 s each on 16 vCPUs (AMD EPYC, Intel Xeon).", "HSE06 levels in VASP, 4 runs (98 to 101 atoms): 176 to 293 s each on 16 vCPUs (AMD EPYC, Intel Xeon).", "r²SCAN optical spectrum in VASP, 4 runs (98 to 101 atoms): 579 to 806 s each on 16 vCPUs (AMD EPYC)."]}